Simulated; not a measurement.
{"film": "amorphous In–Zn oxide (In:Zn = 1:1)", "defect": "two H in an oxygen vacancy", "method": "Plane-wave PAW DFT in VASP 6.6.1, with the potentials In_d, Ga_d_GW, Zn, O and H, at 450 eV, in a periodic amorphous cell of about 72 metal atoms, made self-consistent at the one k-point (¼, ¼, ¼). Each run begins with a rough one in PBEsol, which in a charged cell gives a BRMIX warning, as it starts from neutral atoms. Every run is a single point at a structure that r²SCAN relaxed in our DFT code, in a cell that a learned potential had quenched. A defect's structure is a minimum from a search about one site. It needn't be the lowest there, nor its charge the stable one. The cell has one defect for about 100 O, and a uniform background cancels any charge. Its O are matched to the perfect film's by the least movement, which also names any vacant site, and a distance from the defect is from the nearest of that site and its H. r²SCAN and LAK are meta-GGAs, and HSE06 is a screened hybrid. A shift is a core electron's binding energy, as XPS sees it, less its element's mean in the perfect cell. An initial-state shift has no hole, and is that of the depth of r²SCAN's 1s level, for the metals too. A shift with the hole comes from the cost in total energy of taking an electron from one atom's O 1s, In 3d, Ga 2p or Zn 2p shell and out of the cell, while the valence electrons relax, without spin, and the atoms and the other core electrons are held. That cost less the 1s level's depth is set against its mean over eight O, or two atoms of that metal, drawn at random from the perfect cell, and the difference is added to the initial-state shift. A defect's cell is aligned with the perfect one on the levels of the half of the atoms that lie furthest from the defect. The atoms described are any hydroxyl's O, the nearest metal to any H on metal and, where electrons are trapped, the nearby metal or pair of metals whose spheres gain most s electrons in r²SCAN. Beside an H, those must also match the metals that hold the electrons in our DFT code. If that leaves no O or no metal, the most changed one is added, which is that within 4 Å whose 1s level the defect moves most, up or down. In, Ga and Zn count as bonded to O within 2.65, 2.35 and 2.5 Å, and to H within 2.45, 2.2 and 2.25, and H to O within 1.3.", "film's_making": "The film is modelled by 7 cubic, periodic and stoichiometric cells of 162 atoms, with no surface and no hydrogen of their own. A learned potential cooled each from a melt, at 10 K/ps from 1,900 to 700 K, at no pressure. 5 more of this film's cells were dropped for beginning to crystallise. r²SCAN relaxed the cells to zero pressure, though a cube keeps a shear stress of about 1 GPa, and aged them: it put a vacancy (neutral, and +2) or a proton at each O, or a hydride beside each metal atom, relaxed, undid that and relaxed again, and kept any form that was over 0.04 eV lower with no O–O or metal–metal bond. A wider search can still find lower ones. A sputtered or ALD film isn't made so, and its structure may differ.", "known_errors": "An initial-state shift can have the wrong sign beside a defect: in our first 450 or so defects, r²SCAN's hole added 0.4 to 1.0 eV at a hydroxyl, and took 0.3 to 1.0 eV from a metal with trapped electrons, 0.2 ± 0.1 from a hydride's metal and 0.1 ± 0.2 from an O beside a vacancy. Beside a charged defect that was alone, with no free carriers, the shifts would be roughly 0.2 eV higher for each positive charge and lower for each negative one, which can be 100% of them, and that isn't added. The few drawn atoms leave the zero of the shifts with a hole unsure by about 0.04 eV, or 8% of a shift of 0.5 eV. In five defects' cells, a cutoff of 600 eV or four k-points moved r²SCAN's shifts by at most 0.01 eV, or 2% of their mean size. Between gases, such shifts were within about 5% of those of PySCF with all electrons, though each metal had only two or three gases. No larger cell was tried, and no second code has repeated a film.", "lab_check": "Against hydroxyls' measured O 1s shifts in eight crystalline hydroxides and oxyhydroxides, r²SCAN's were 14% (0.16 eV) off on average, mostly too small, which passes our bar of 25%. LAK's and HSE06's were 12% off. In amorphous InGaZnO₄, ZnGa₂O₄ and ZnAl₂O₄, seven separations of O 1s from a metal's line, less the same in that metal's own oxide, were 92% (0.23 eV) off in r²SCAN, which misses that bar, though the sources themselves scatter by 0.1 to 0.3 eV. The shifts of metal–metal bonds in GaSe and InSe had the right sign and were 33% too small, but are too few for a test. No shift at a vacancy or a hydride was checked.", "series": "XPS shifts: pairs of H in oxygen vacancies in amorphous In–Zn oxide (In:Zn = 1:1)", "cell": {"name": "cell 5, site 97", "atoms_with_no_defect": "In36 Zn36 O90", "side_Å": 12.79, "film's_density_g/cm³": 6.32}, "charge": "+2", "hydrogen_is": "one H on metal and a hydroxyl", "metals_about_the_vacant_site_in_the_perfect_film": "In2Zn2", "atoms_within_4_Å_of_the_defect_or_described_below,_by_their_numbers_in_this_cell,_xyz_in_Å": "the vacant site: 0.20 -0.11 0.09; H 161: 0.00 0.00 0.00; H 162: -1.95 1.50 -0.66; O 127: -1.66 2.29 -0.10; O 140: -2.57 0.31 -1.57; Zn 47: -0.64 -0.09 -1.57; In 11: -0.30 1.40 1.41; Zn 71: -3.57 2.87 0.07; In 29: -0.90 3.40 -1.84; Zn 44: 1.65 1.48 -1.34; In 19: -3.54 -0.36 0.16; O 86: -2.87 3.29 -2.43; O 133: 0.04 1.64 -2.46; O 130: 1.48 2.26 0.41; O 134: -2.00 0.21 1.95; O 122: 2.84 -0.47 1.29; O 148: 2.53 -0.19 -1.68; In 31: -3.21 1.46 -3.33; O 121: -2.02 -2.15 0.07; O 77: -4.87 1.40 -0.03; In 18: 1.88 -2.28 1.33; O 81: 1.40 -2.86 -0.69; O 88: -0.27 -1.63 -2.68; O 84: 1.04 1.13 3.10; O 156: -3.39 3.07 2.10; In 23: -1.82 -2.12 2.22; In 0: 2.86 1.58 1.93; In 21: -0.78 -3.31 -1.36; O 160: 0.22 -3.25 2.03; In 28: 1.87 -2.07 -2.74; O 144: -0.06 4.88 -0.62; O 91: -1.84 0.31 -4.38; O 98: -4.17 4.69 0.00; O 150: -0.05 3.48 2.23", "atoms": [{"line": "O 1s of atom 127", "is": "a hydroxyl's O", "neighbours_(and_how_many_O_each_metal_has)": "Zn at 2.00 Å (4 O), In at 2.20 Å (5 O), In at 2.22 Å (5 O); H at 1.009 Å", "from_the_defect_Å": 1.01, "in_the_perfect_film": "Zn at 1.92 Å (4 O), In at 2.10 Å (5 O), In at 2.11 Å (6 O)", "moved_from_there_Å": 0.18, "initial-state_shift_in_r²SCAN_eV": 0.94, "of_which_the_change_from_the_perfect_film_eV": 1.3, "shift_with_the_hole_eV": {"r²SCAN": 1.59, "LAK": 1.75, "HSE06": 1.61}}, {"line": "Zn 2p of atom 47", "is": "the nearest metal to an H on metal", "neighbours": "O at 1.93, 1.97 and 2.06 Å; H at 1.70 Å; nearest metal Zn at 2.79 Å", "from_the_defect_Å": 1.7, "in_the_perfect_film": "O at 1.96, 1.98, 2.00 and 2.08 Å; nearest metal Zn at 2.71 Å", "moved_from_there_Å": 0.22, "initial-state_shift_in_r²SCAN_eV": 0.56, "of_which_the_change_from_the_perfect_film_eV": 0.54, "shift_with_the_hole_eV": {"r²SCAN": 0.2, "LAK": 0.21, "HSE06": 0.19}}], "other_atoms_within_4_Å": {"columns": "the atom (and its neighbours), its distance from the defect in Å, its initial-state shift in r²SCAN, and the change in that from the perfect film, in eV", "rows": ["O 140 (In2Zn, was In3Zn) 1.62 0.01 -0.14", "In 11 (5 O and 1 H, was 6 O) 2.01 0.47 0.54", "Zn 71 (4 O) 2.25 0.06 0.23", "In 29 (5 O) 2.47 0.00 0.17", "Zn 44 (4 O, was 5 O) 2.58 0.23 0.07", "In 19 (6 O) 2.59 0.22 -0.28", "O 86 (In2Zn) 2.68 -0.02 -0.01", "O 133 (In2Zn2) 2.68 0.26 0.04", "O 130 (In3Zn) 2.71 0.37 0.18", "O 134 (In4) 2.80 0.47 0.16", "O 122 (In3Zn) 2.92 0.20 -0.03", "O 148 (In3Zn) 2.93 -0.03 -0.01", "In 31 (5 O) 2.95 -0.46 -0.04", "O 121 (In4) 2.95 -0.23 -0.06", "O 77 (InZn3) 2.99 0.47 -0.06", "In 18 (4 O) 3.00 0.59 0.18", "O 81 (In3Zn) 3.10 0.17 -0.17", "O 88 (In3Zn) 3.14 0.22 0.15", "O 84 (In4) 3.36 0.07 -0.01", "O 156 (In2Zn2) 3.49 0.02 0.01", "In 23 (6 O) 3.56 0.00 0.01", "In 0 (6 O) 3.64 -0.09 -0.06", "In 21 (6 O) 3.65 -0.16 -0.06", "O 160 (In4) 3.69 0.42 -0.09", "In 28 (6 O) 3.82 0.24 0.00", "O 144 (In3) 3.87 0.18 -0.02", "O 91 (In3, was In4) 3.91 -0.18 -0.10", "O 98 (InZn3) 3.94 0.04 -0.02", "O 150 (In4) 3.98 0.14 0.01"]}, "initial-state_shifts_in_r²SCAN_of_the_cell's_88_O_other_than_a_hydroxyl's": {"mean_change_from_the_perfect_film_of_the_18_within_4_Å_eV": -0.01, "greatest_eV": {"here": 0.47, "at_the_same_sites_in_the_perfect_film": 0.53}, "number_over_+0.8_eV": {"here": 0, "at_the_same_sites_in_the_perfect_film": 0}}, "rough_addition_to_the_shifts_beside_the_defect_if_it_were_alone,_with_no_background_or_free_carriers,_as_a_point_charge_in_the_film's_calculated_static_permittivity_eV": 0.36, "mean_seconds_for_one_hole_on_16_vCPUs,_with_the_last_two_starting_from_r²SCAN's_orbitals": {"the start in PBEsol": 192, "r²SCAN": 485, "LAK": 428, "HSE06": 1686}, "run_times": ["r²SCAN ground state, with core levels and field gradients, in VASP, 2 runs (162 to 163 atoms): 865 to 1,143 s each on 16 vCPUs (AMD EPYC, Intel Xeon).", "single points with a core hole in r²SCAN, then LAK, then HSE06, in VASP, 2 runs (163 atoms): 2,731 to 2,851 s each on 16 vCPUs (Intel Xeon).", "LAK ground state, with core levels and field gradients, in VASP (163 atoms): 597 s on 16 vCPUs (AMD EPYC).", "HSE06 ground state, with core levels and field gradients, in VASP (163 atoms): 2,037 s on 16 vCPUs (AMD EPYC)."]}